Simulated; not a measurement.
{"formula": "RbTa(AsO4)2", "space_group": "C2/m", "property": "electric field gradients and quadrupole couplings", "method": {"name": "r²SCAN", "program": "dft", "known_error": "In our tests on 74 crystals, 83 quadrupole couplings of various elements lay typically 10% from the measured ones, and within 25% four times in five, though small ones can be far off."}, "notes": ["The gradients are for atoms at rest. Vzz is the tensor's principal value of largest size. A coupling is the size of eQVzz/h, for the isotope's tabulated quadrupole moment Q (Stone, IAEA, INDC(NDS)-0833, 2021). A site's number counts its element's sites in the structure's order.", "Spin–orbit coupling is left out, which can move the gradients at and beside Ta. In our tests it moved some heavy elements' by next to nothing, and Bi's in Bi₂Se₃ by over half.", "The remaining notes are on the crystal's structure and ground state.", "In a wide-gap oxide of Ti, V, Nb, Ta, Mo or W, the gap in r²SCAN is typically 0 to 15% below the measured edge of absorption, by our tests."], "caution": "Some of these results are doubtful; see the notes after them.", "values": {"sites": {"Rb": {"Vzz_1e21_V_per_m2": -3.55, "asymmetry": 0.59, "isotope": "87Rb", "quadrupole_coupling_size_MHz": 11.5, "highest_NQR_line_MHz": 6.07}, "Ta": {"Vzz_1e21_V_per_m2": -7.41, "asymmetry": 0.99, "isotope": "181Ta", "quadrupole_coupling_size_MHz": 568, "highest_NQR_line_MHz": 109}, "As": {"Vzz_1e21_V_per_m2": -12.9, "asymmetry": 0.15, "Vzz_axis": "towards a neighbouring O", "isotope": "75As", "quadrupole_coupling_size_MHz": 96.9, "highest_NQR_line_MHz": 48.6}, "O1": {"Vzz_1e21_V_per_m2": 12.1, "asymmetry": 0.05, "isotope": "17O", "quadrupole_coupling_size_MHz": 7.48, "highest_NQR_line_MHz": 2.24}, "O2": {"Vzz_1e21_V_per_m2": 14.9, "asymmetry": 0.01, "isotope": "17O", "quadrupole_coupling_size_MHz": 9.25, "highest_NQR_line_MHz": 2.77}, "O3": {"Vzz_1e21_V_per_m2": 12.1, "asymmetry": 0.07, "isotope": "17O", "quadrupole_coupling_size_MHz": 7.5, "highest_NQR_line_MHz": 2.25}}}, "structure": {"cell": {"a": 8.721, "b": 5.465, "c": 8.485, "beta": 94.25}, "sites": [["Rb", "2a", 0, 0, 0], ["Ta", "2c", 0, 0, 0.5], ["As", "4i", 0.365, 0, 0.7036], ["O", "4i", 0.2203, 0, 0.5569], ["O", "4i", 0.3141, 0, 0.8838], ["O", "8j", 0.025, 0.2522, 0.3365]], "relaxed_in": "r²SCAN", "starting_structure": "a calculated one, made by putting other elements into a structure from the Materials Project or the Crystallography Open Database and relaxing it with the learned potential PET-OMat"}, "ground_state": {"method": "r²SCAN", "program": "dft", "energy_above_hull_meV_per_atom": 0, "magnetic_order": "none"}, "notes_on_the_results": {"notes": ["By Löwdin's projections, As's p orbital along the axis of Vzz holds 0.65 electrons, and the two across it 0.66 each on average. These counts move charge from anions to cations, so they compare only between sites with like neighbours, and to about 0.03 electron. In our tests an imbalance of under 0.2 electron followed the gradient poorly.", "Where the asymmetry is near 1, Vzz's sign and axis say little."]}, "run_times": {"this_property": ["r²SCAN single point with electric field gradients (12 atoms, 196 k-points): 18 s on 4 vCPUs (Intel Xeon).", "r²SCAN single point (12 atoms, 196 k-points): 22 s on 4 vCPUs (Intel Xeon).", "Together these used 2.7 vCPU-minutes."]}}